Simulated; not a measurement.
{"formula": "AgHgPaBr6", "space_group": "P-31c", "property": "electric field gradients and quadrupole couplings", "method": {"name": "r²SCAN+rVV10", "program": "dft", "known_error": "These runs use's own PAW data, which differ from the ground state's."}, "notes": ["The gradients are for atoms at rest. Vzz is the tensor's principal value of largest size. A coupling is the size of eQVzz/h, for the isotope's tabulated quadrupole moment Q (Stone, IAEA, INDC(NDS)-0833, 2021).", "Spin–orbit coupling is left out, which can move the gradients at and beside Hg and Pa. In our tests it moved some heavy elements' by next to nothing, and Bi's in Bi₂Se₃ by over half.", "We haven't compared a gradient at Hg with measurement, so the known error doesn't cover it.", "The remaining notes are on the crystal's structure and ground state.", "Few compounds of Pa have been made, so a missing competing phase is likelier than usual.", "Where empty 5f levels set the gap, that in r²SCAN+rVV10 can be far narrower than a hybrid functional's, and we haven't tested it against measurement.", "With spin–orbit coupling a gap in r²SCAN+rVV10 is usually too narrow, so it needn't be nearer the real one than the gap without."], "caution": "The crystal's structure or ground state is in some doubt; see the notes after the results.", "values": {"sites": {"Ag": {"Vzz_1e21_V_per_m2": 0.97, "asymmetry": 0.0}, "Hg": {"Vzz_1e21_V_per_m2": -2.73, "asymmetry": 0.0, "Vzz_axis": "along c", "isotope": "201Hg", "quadrupole_coupling_size_MHz": 25.6, "highest_NQR_line_MHz": 12.8}, "Pa": {"Vzz_1e21_V_per_m2": -9.11, "asymmetry": 0.0}, "Br": {"Vzz_1e21_V_per_m2": -10.6, "asymmetry": 0.28, "isotope": "79Br", "quadrupole_coupling_size_MHz": 79.1, "highest_NQR_line_MHz": 40.1}}}, "structure": {"cell": {"a": 6.809, "c": 17.364}, "sites": [["Ag", "2c", "1/3", "2/3", 0.25], ["Hg", "2b", 0, 0, 0], ["Pa", "2d", "2/3", "1/3", 0.25], ["Br", "12i", 0.0146, 0.3432, 0.6566]], "relaxed_in": "r²SCAN+rVV10", "starting_structure": "a calculated one from the Alexandria database"}, "ground_state": {"method": "r²SCAN+rVV10", "program": "dft", "energy_above_hull_meV_per_atom": 74, "magnetic_order": "none"}, "notes_on_the_results": {"notes": ["The remaining notes are on the crystal's structure and ground state.", "The crystal's strongest bonds, judged by their lengths, formed layers before its relaxation, and now form a three-dimensional network."]}, "run_times": {"this_property": ["r²SCAN+rVV10 single point with electric field gradients (18 atoms, 75 k-points): 73 s on 4 vCPUs (Intel Xeon)."]}}